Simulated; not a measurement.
{"formula": "TiV2Pd", "space_group": "Ama2", "property": "orbital make-up of the electronic states", "method": {"name": "r²SCAN, with Löwdin's projections of the states", "program": "our DFT code", "known_error": "In our tests on 61 crystals, our DFT code and VASP agreed within 0.05 eV on a centre and 1 point on a share nine times in ten, but another choice of orbitals often changes a share by 10 to 60% of itself, and typically moves a centre by 0.1 eV, or by 0.3 for an early metal's d and 0.7 for a metal's p."}, "notes": ["Our DFT code projects the states on free atoms' orbitals, made orthogonal by Löwdin's method, and our own script averages over energy, so counts and shares are approximate.", "A shell's centre is the mean energy of the middle 80% of its filled states, over all its element's atoms, and its marks are the means around their 10% and 90% points. Its count includes its share of the bonds, so a formally empty shell has one too.", "Energies are from the Fermi level, and states are counted down to −12 eV, or −17 for Ti 3d and V 3d. A shell may have gaps between its marks, so its centre is a mean and needn't be a level. Weight in a distant band can pull a mark far out, and the centre too.", "Densities of states are of both spins, and are converged to about 5%, except beside narrow peaks and in dips. Those at the Fermi level are averaged over about 0.1 eV, so beside a steep edge they take in its tail.", "The rest of the states lies in shells that aren't named, such as most elements' outer s, or in no orbital, as between the atoms. Most metals' empty p shells aren't projected on, so their neighbours' counts and shares take in part of that weight.", "The remaining notes are on the crystal's structure and ground state.", "r²SCAN can give a metal moments that are too large, or that the real one lacks, and can choose the wrong order."], "caution": "The crystal's structure or ground state is in some doubt; see the notes after the results.", "values": {"filled_shells": {"Ti 3d": {"electrons_per_atom": 2.9, "centre_eV": -1.66, "lower_mark_eV": -4.3, "upper_mark_eV": -0.4}, "V 3d": {"electrons_per_atom": 3.9, "centre_eV": -1.45, "lower_mark_eV": -3.9, "upper_mark_eV": -0.4}, "Pd 4d": {"electrons_per_atom": 9.1, "centre_eV": -4.19, "lower_mark_eV": -4.8, "upper_mark_eV": -2.7}}, "states_at_the_fermi_level_per_eV_per_atom": 0.84, "mean_states_per_eV_per_atom_in_ranges_from_the_fermi_level": {"−1.5 to 0 eV": 1.39, "−0.3 to 0 eV": 0.94, "0 to 0.3 eV": 0.83, "0 to 1.5 eV": 1.04}, "shares_at_the_fermi_level_percent": {"V 3d": 59, "Ti 3d": 23, "Pd 4d": 7, "the rest": 11}, "states_at_the_fermi_level_per_eV_per_atom_of_its_element": {"Ti 3d": 0.78, "V 3d": 0.98, "Pd 4d": 0.25}}, "structure": {"cell": {"a": 4.849, "b": 6.965, "c": 6.936}, "sites": [["Ti", "4b", 0.25, 0.1292, 0], ["V", "4a", 0, 0, 0.382], ["V", "4b", 0.25, 0.3802, 0.2486], ["Pd", "4b", 0.25, 0.2541, 0.6262]], "relaxed_in": "r²SCAN", "starting_structure": "a calculated one from the Open Quantum Materials Database"}, "ground_state": {"method": "r²SCAN", "program": "our DFT code", "energy_above_hull_meV_per_atom": 53, "magnetic_order": "ferrimagnetic"}, "notes_on_the_results": {"notes": ["Within 1.5 eV of the Fermi level the density of states, per eV and atom and averaged over about 0.1 eV, is highest (1.97) at −1.40 eV. It stays above half of that from −1.68 to −0.53 eV, which reaches beyond those 1.5 eV. Within 1.5 eV of the Fermi level it is lowest (0.78) at +0.10 eV.", "The remaining notes are on the crystal's structure and ground state.", "In its magnetic order, a distortion shifts atoms by up to 0.02 Å, which is averaged out in the structure that is given."]}, "run_times": {"this_property": ["Our DFT code, r²SCAN single point with density of states (16 atoms, 7×7×7 k-mesh, 14×14×14 k-mesh for the density of states, spin-polarised): 13 min on 16 vCPUs (AMD EPYC)."]}}